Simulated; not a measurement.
{"formula": "YbAuGaAl2", "space_group": "I4mm", "property": "Mössbauer parameters", "of": {"nucleus": "197Au"}, "method": {"name": "r²SCAN", "program": "dft", "known_error": "Those of linear gold(I) were 11 to 38% too small, and those of square-planar gold(III) up to 1.9 mm/s off, most of all where the measured one is near zero."}, "notes": ["Spin–orbit coupling is left out, which can move the gradients at and beside Yb and Au. In our tests it moved some heavy elements' by next to nothing, and Bi's in Bi₂Se₃ by over half.", "The line was fitted to shifts from −1.47 to +2.45 mm/s, so one outside that range may be further off.", "The remaining notes are on the crystal's structure and ground state.", "r²SCAN binds trivalent Yb too weakly, by about 0.6 eV for each Yb atom beyond its usual error, and divalent YbCl₂ by 0.4, in our tests against measurement. It also puts Yb's filled 4f levels too high, which narrows the gap of a compound of divalent Yb or closes it."], "values": {"sites": {"Au": {"isomer_shift_mm_per_s": null, "quadrupole_splitting_mm_per_s": -1.25, "Vzz_1e21_V_per_m2": -11.8, "asymmetry": 0, "Vzz_axis": "along c (towards a neighbouring Ga)"}}}, "structure": {"cell": {"a": 4.117, "c": 11.371}, "sites": [["Yb", "2a", 0, 0, 0], ["Au", "2a", 0, 0, 0.3802], ["Ga", "2a", 0, 0, 0.6029], ["Al", "4b", 0, 0.5, 0.2447]], "relaxed_in": "r²SCAN", "starting_structure": "a calculated one from the Open Quantum Materials Database"}, "ground_state": {"method": "r²SCAN", "program": "dft", "energy_above_hull_meV_per_atom": 0, "magnetic_order": "none"}, "notes_on_the_results": {"notes": ["The parameters are for atoms at rest. Velocities are for the γ ray of 77.3 keV. The splitting has the sign of eQVzz, for the ground level's tabulated quadrupole moment Q of +547 mb (Stone, IAEA, INDC(NDS)-0833, 2021).", "At Au the isomer shift comes out as +5.06 mm/s.", "By Löwdin's projections in the DFT code, Au's d orbitals hold 9.53 electrons, and dxy + dx²−y² − (dxz + dyz)/2 − dz² is +0.02, with z along the axis of Vzz. These counts move charge from anions to cations, so they compare only between sites with like neighbours, and to about 0.03 electron. A positive imbalance makes Vzz more positive, but uneven p orbitals, which aren't counted, often outweigh it.", "The isomer shift is against a source in Pt, from the density at the nucleus by a straight line that is fitted to the measured shifts of 12 sites. It misses those by nearly a fifth of their range, so the shift isn't given as a value."]}, "run_times": {"this_property": ["r²SCAN single point with electric field gradients (5 atoms, 4,000 k-points): 85 s on 4 vCPUs (Intel Xeon).", "r²SCAN single point with electric field gradients on a coarser k-mesh as a check (5 atoms, 1,944 k-points): 29 s on 4 vCPUs (Intel Xeon).", "r²SCAN single point (5 atoms, 864 k-points): 35 s on 4 vCPUs (Intel Xeon).", "Together these used 9.9 vCPU-minutes."]}}